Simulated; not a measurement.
{"formula": "Tl2Sr(SeO3)2", "space_group": "C2/m", "property": "band gap", "method": {"name": "HSE06, without phonons or spin–orbit coupling, but for the values that name the coupling", "program": "dft", "known_error": "In our tests on 150 semiconductors to which it gave 1 to 4 eV, HSE06 missed the measured gap by 0.3 eV on average, and was up to about 1 eV too narrow in ionic ones."}, "notes": ["HSE06's band edges were sought on its k-mesh, at points where the ground state's bands lie at or near their edges, and where its own levels pointed to a narrower gap. So a place that symmetry doesn't fix is usually taken from those bands, and is only rough.", "The change that spin–orbit coupling makes to the gap is from HSE06 made self-consistent with it.", "In our tests on 16 gaps under 4 eV, HSE06 with the coupling was 0.2 eV narrower than measured on average, and it can be 1 eV narrower in an ionic crystal.", "Coordinates of k are in the reciprocal axes of the conventional cell."], "caution": "The crystal's structure or ground state is in some doubt; see the notes after the results.", "values": {"band_gap_eV": 3.34, "gap_type": "indirect", "valence_top_at": "zone-boundary point k = (1, 0, 0)", "conduction_bottom_at": "zone-boundary point k = (1, 0, −0.5)", "least_direct_gap_eV": 3.77, "least_direct_gap_at": "near k = (0.95, 0, −0.42)", "band_gap_with_spin_orbit_eV": 3.21, "least_direct_gap_with_spin_orbit_eV": 3.64}, "structure": {"cell": {"a": 9.6, "b": 6.236, "c": 7.277, "beta": 111.92}, "sites": [["Tl", "4i", 0.2145, 0, 0.6533], ["Sr", "2a", 0, 0, 0], ["Se", "4i", 0.4148, 0, 0.2562], ["O", "4i", 0.2706, 0, 0.0349], ["O", "8j", 0.0248, 0.2887, 0.2475]], "relaxed_in": "r²SCAN+rVV10", "starting_structure": "a calculated one from the Alexandria database"}, "ground_state": {"method": "r²SCAN+rVV10", "program": "dft", "energy_above_hull_meV_per_atom": 55, "band_gap_eV": 2.67, "band_gap_with_spin_orbit_eV": 2.54, "magnetic_order": "none"}, "notes_on_the_results": {"notes": ["The remaining notes are on the crystal's structure and ground state.", "The crystal's relaxation moved far from the starting structure."]}, "run_times": {"this_property": ["HSE06 single point with band energies, 2 runs (11 atoms, bands at 4 k-points): 8 s (18 k-points) and 21 s (48 k-points) on 16 vCPUs (Intel Xeon).", "HSE06+SOC single point with band energies (11 atoms, 18 k-points, bands at 4 k-points): 35 s on 16 vCPUs (AMD EPYC).", "Together these used 17 vCPU-minutes."]}}